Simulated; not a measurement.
{"formula": "AgInTe2", "space_group": "I-42d", "property": "phonon spectrum", "method": {"name": "harmonic phonons by finite displacements in r²SCAN+rVV10", "program": "The DFT code for the forces and phonopy 4.13 for the interpolation, with our own scripts for the force constants and sums", "known_error": "In our tests of r²SCAN on insulators without moments, the highest optical frequency at Γ, without any longitudinal shift, was typically 1.3% from the measured one (91 crystals) and the entropy at 298 K 1.2% (62), with nine in ten within about 6 and 4%, but one soft polar mode was 30% too low."}, "notes": ["The force constants are from frozen waves at 4 distinct wavevectors, on a superlattice that is at least 12 Å across.", "The LO–TO splitting is from Born charges and ε∞ found by perturbation theory with r²SCAN.", "The optical frequencies at Γ are without the shift of the longitudinal modes.", "The sums over the modes are given whether or not the crystal survives to each temperature, and leave out anharmonicity and thermal expansion.", "An instability between the calculated wavevectors could be missed, as could a weak one to a uniform strain.", "The Debye temperature is that of a Debye spectrum with the same mean frequency, and can lie far from the usual one, which rests on the sound waves.", "The dispersion's lines are in the reciprocal axes of the conventional cell, and run from Γ up to the wave that doubles the primitive cell. A point with * is interpolated, which is least sure for the lowest branches, and can make a real mode imaginary. At ζ = 0 the longitudinal modes have their shift for that direction.", "Wavevectors q are in the reciprocal axes of the conventional cell.", "The values leave out spin–orbit coupling.", "The remaining notes are on the crystal's structure and ground state.", "r²SCAN+rVV10 puts Cu's and Ag's filled d levels too high, so such a compound's gap is typically 0.6 to 1.1 eV too narrow, and can close.", "With spin–orbit coupling a gap in r²SCAN+rVV10 is usually too narrow, so it needn't be nearer the real one than the gap without."], "values": {"has_imaginary_modes": false, "highest_frequency_cm-1": 179, "optical_frequencies_at_gamma_cm-1": [26, 26, 42, 50, 51, 51, 105, 105, 117, 120, 124, 132, 134, 134, 135, 165, 165, 167, 167, 167, 168], "highest_longitudinal_frequency_at_gamma_cm-1": 179, "frequencies_at_zone_boundary_cm-1": {"q = (0, 0, 1)": [24, 24, 34, 34, 36, 36, 36, 36, 75, 75, 109, 109, 131, 131, 134, 134, 134, 134, 165, 165, 171, 171, 173, 173], "q = (1/2, 1/2, 0)": [24, 24, 28, 28, 32, 32, 48, 48, 90, 90, 100, 100, 128, 128, 133, 133, 138, 138, 165, 165, 168, 168, 170, 170], "q = (1/2, 0, 1/2)": [28, 29, 33, 37, 41, 44, 50, 52, 77, 80, 100, 104, 124, 128, 132, 134, 136, 138, 162, 164, 169, 172, 172, 175]}, "dispersion_cm-1": {"(ζ, 0, 0)": {"ζ = 0": [0, 0, 0, 26, 26, 42, 50, 51, 51, 105, 106, 117, 120, 124, 132, 134, 135, 137, 165, 167, 167, 167, 168, 178], "ζ = 1/4*": [18, 23, 30, 30, 37, 40, 49, 50, 51, 99, 102, 114, 122, 127, 131, 133, 136, 137, 162, 166, 168, 170, 170, 177], "ζ = 1/2*": [27, 31, 32, 33, 41, 48, 49, 50, 73, 88, 92, 109, 122, 129, 131, 134, 136, 138, 162, 164, 169, 172, 172, 175], "ζ = 3/4*": [27, 28, 33, 34, 39, 41, 42, 46, 78, 80, 99, 108, 125, 131, 132, 134, 136, 138, 165, 167, 168, 171, 172, 174], "ζ = 1": [24, 24, 34, 34, 36, 36, 36, 36, 75, 75, 109, 109, 131, 131, 134, 134, 134, 134, 165, 165, 171, 171, 173, 173]}, "(ζ, ζ, 0)": {"ζ = 0": [0, 0, 0, 26, 26, 42, 50, 51, 51, 105, 106, 117, 120, 124, 132, 134, 135, 137, 165, 167, 167, 167, 168, 178], "ζ = 1/8*": [13, 16, 27, 29, 29, 41, 49, 50, 51, 102, 104, 115, 121, 125, 131, 133, 136, 137, 165, 165, 167, 168, 169, 178], "ζ = 1/4*": [22, 27, 31, 31, 38, 46, 47, 49, 53, 98, 100, 111, 122, 128, 132, 134, 136, 137, 164, 166, 167, 168, 170, 176], "ζ = 3/8*": [25, 27, 29, 31, 36, 37, 46, 49, 74, 97, 99, 103, 124, 130, 133, 135, 137, 138, 165, 166, 167, 169, 170, 172], "ζ = 1/2": [24, 24, 28, 28, 32, 32, 48, 48, 90, 90, 100, 100, 128, 128, 133, 133, 138, 138, 165, 165, 168, 168, 170, 170]}, "(0, 0, ζ)": {"ζ = 0": [0, 0, 0, 26, 26, 43, 50, 51, 51, 105, 105, 117, 120, 124, 134, 134, 135, 138, 165, 165, 167, 167, 168, 179], "ζ = 1/4*": [8, 8, 20, 26, 26, 42, 49, 49, 49, 106, 106, 112, 122, 125, 134, 134, 136, 137, 165, 165, 168, 168, 169, 178], "ζ = 1/2*": [17, 17, 27, 27, 37, 42, 45, 46, 46, 102, 107, 107, 125, 127, 134, 134, 136, 137, 165, 165, 169, 169, 170, 177], "ζ = 3/4*": [23, 23, 29, 29, 36, 40, 41, 41, 59, 90, 109, 109, 128, 130, 134, 134, 135, 136, 165, 165, 171, 171, 171, 175], "ζ = 1": [24, 24, 34, 34, 36, 36, 36, 36, 75, 75, 109, 109, 131, 131, 134, 134, 134, 134, 165, 165, 171, 171, 173, 173]}}, "density_of_states": {"bin_width_cm-1": 10, "percent_of_modes": [0, 1, 9, 11, 11, 2, 1, 1, 2, 6, 5, 0, 8, 17, 0, 0, 15, 10]}, "mean_frequency_cm-1": 103, "mean_frequency_by_element_cm-1": {"Ag": 79, "In": 115, "Te": 108}, "debye_temperature_of_the_mean_frequency_K": 197, "widest_gap_cm-1": 21, "branch_groups": [{"branches": 18, "range_cm-1": [0, 141], "kinetic_energy_percent": {"Te": 50, "Ag": 33, "In": 16}}, {"branches": 6, "range_cm-1": [162, 179], "kinetic_energy_percent": {"In": 51, "Te": 49}}], "zero_point_energy_meV_per_atom": 19.1, "vibrational_free_energy_meV_per_atom": {"50 K": 17, "100 K": 8, "200 K": -24, "298 K": -68, "600 K": -247, "1000 K": -544}, "vibrational_entropy_J_per_K_mol_atoms": {"50 K": 10.9, "100 K": 22.7, "200 K": 38.1, "298 K": 47.6, "600 K": 64.8, "1000 K": 77.5}, "isochoric_heat_capacity_J_per_K_mol_atoms": {"50 K": 13.2, "100 K": 20.3, "200 K": 23.6, "298 K": 24.3, "600 K": 24.8, "1000 K": 24.9}, "isochoric_specific_heat_at_298_K_J_per_g_K": 0.203, "mean_on_site_force_constant_N_per_m": {"Ag": 51, "In": 113, "Te": 109}, "rms_displacement_along_one_axis_at_298_K_Å": {"Ag": 0.186, "In": 0.138, "Te": 0.138}, "rms_displacement_along_one_axis_at_0_K_Å": {"Ag": 0.055, "In": 0.045, "Te": 0.043}, "rms_displacement_by_axis_at_298_K_Å": {"Ag": {"c": 0.183, "perpendicular to c": 0.187}, "In": {"c": 0.133, "perpendicular to c": 0.14}, "Te": {"c": 0.141, "perpendicular to c": 0.136}}}, "measured": ["The measured highest infrared-active phonon that isn't an LO mode is 168 cm⁻¹, by far-infrared reflectivity, on a polycrystal (Nikolic et al., Fizika, 1978).", "A measured frequency includes anharmonicity, which a harmonic one leaves out, and a mode that the measurement doesn't see can lie higher.", "Measured: Debye temperature 155.9 K (extrapolated to 0 K).", "Measured: Debye temperature 156 K (chalcopyrite, calorimetric, 0 K value, low-temperature specific heat)."], "structure": {"cell": {"a": 6.476, "c": 12.758}, "sites": [["Ag", "4a", 0, 0, 0], ["In", "4b", 0, 0, 0.5], ["Te", "8d", 0.2457, 0.25, 0.125]], "relaxed_in": "r²SCAN+rVV10", "starting_structure": "a measured one from the Crystallography Open Database"}, "ground_state": {"method": "r²SCAN+rVV10", "program": "dft", "energy_above_hull_meV_per_atom": 0, "magnetic_order": "none"}, "notes_on_the_results": {"notes": ["The zone's boundary is listed only where a wave doubles the cell. The softest mode there has 59% of its kinetic energy on Ag and 40% on Te. Ag moves furthest."]}, "run_times": {"this_property": ["r²SCAN+rVV10 single point (8 atoms, 256 k-points): 27 s on 4 vCPUs (AMD EPYC).", "r²SCAN+rVV10 single point, 31 runs: from 17 s (8 atoms, 256 k-points) to 99 s (16 atoms, 128 k-points) on 16 vCPUs, summing to 22 min.", "r²SCAN DFPT permittivity and Born charges with their ground state (8 atoms, 147 k-points, 147-point k-mesh for the density and further k-points of its own for the field's response): 97 s on 4 vCPUs (AMD EPYC 9R45).", "phonopy, phonon spectrum and thermal properties from given force constants (8 atoms): 2 s on 4 vCPUs (AMD EPYC).", "phonopy, phonon density of states from given force constants (8 atoms): 2 s on 4 vCPUs (AMD EPYC).", "phonopy, phonon dispersion from given force constants (8 atoms): 2 s on 4 vCPUs (AMD EPYC).", "Together these used 6.1 vCPU-hours."]}}